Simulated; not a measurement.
{"formula": "SiO2", "space_group": "C2/c", "property": "dielectric response", "method": {"name": "r²SCAN perturbation theory, at 0 K", "program": "dft", "known_error": "In our tests against measurements, in r²SCAN, electronic permittivities of main-group and closed-shell compounds were typically 4% too high (65 crystals), and static ones under 20 were 4% off (85, mostly measured at room temperature)."}, "notes": ["The indices and the reflectance, at normal incidence, hold well below the gap and above the vibrations, and the polarisability is by Clausius and Mossotti's relation. A single permittivity is a mean over directions, and the single index and the reflectance follow from the mean electronic permittivity. The principal indices are listed lowest first, and the birefringence is their spread.", "Tensors have x along a and y in the plane of a and b, and a Born tensor is that of the atom at its site's listed position, with a row for each direction of the field. An element's sites are numbered in the structure's order.", "The listed frequencies are harmonic, at Γ and transverse, with each degenerate set given once. Stability away from Γ wasn't calculated.", "The remaining notes are on the crystal's structure and ground state.", "The gap in r²SCAN is typically 20 to 30% too narrow, by our tests."], "values": {"static_permittivity": 4.4, "electronic_permittivity": 2.37, "ionic_permittivity": 2.03, "refractive_index": 1.54, "principal_refractive_indices": [1.534, 1.543, 1.546], "birefringence": 0.012, "reflectance_below_the_gap": 0.045, "electronic_polarisability_Å3_per_formula_unit": 2.85, "static_permittivity_tensor": [[4.49, 0, 0.02], [0, 4.16, 0], [0.02, 0, 4.55]], "electronic_permittivity_tensor": [[2.39, 0, 0.01], [0, 2.35, 0], [0.01, 0, 2.39]], "born_charges_e": [{"site": "Si1", "mean": 3.34, "tensor": [[3.53, 0, -0.38], [0, 2.84, 0], [0.08, 0, 3.65]]}, {"site": "Si2", "mean": 3.36, "tensor": [[3.35, 0.23, 0.21], [0.08, 3.42, -0.06], [-0.01, 0.29, 3.29]]}, {"site": "O1", "mean": -1.68, "tensor": [[-2.56, -0.55, 0.33], [-0.45, -1.27, 0.13], [0.31, 0.11, -1.21]]}, {"site": "O2", "mean": -1.67, "tensor": [[-1.19, -0.07, 0.03], [-0.09, -1.32, -0.54], [-0.01, -0.71, -2.5]]}, {"site": "O3", "mean": -1.67, "tensor": [[-1.36, 0.52, -0.38], [0.48, -2.25, 0.47], [-0.33, 0.48, -1.41]]}], "infrared_active_frequencies_cm-1": [166, 206, 258, 282, 289, 295, 337, 379, 413, 415, 438, 478, 547, 611, 698, 777, 798, 799, 1065, 1073, 1082, 1158, 1171, 1199], "permittivity_that_each_adds": [0.0, 0.0, 0.03, 0.01, 0.01, 0.06, 0.11, 0.01, 0.28, 0.06, 0.33, 0.16, 0.23, 0.0, 0.01, 0.05, 0.03, 0.01, 0.15, 0.23, 0.22, 0.01, 0.04, 0.0], "other_optical_frequencies_cm-1": [63, 77, 131, 138, 143, 220, 265, 287, 317, 369, 373, 393, 429, 448, 495, 500, 691, 705, 791, 801, 839, 1065, 1070, 1085, 1088, 1172, 1173], "highest_polar_longitudinal_frequency_cm-1": 1255}, "measured": ["Measured on SiO2 (α-quartz, P3121): electronic permittivity 2.4.", "Measured on SiO2 (amorphous): electronic permittivity 2.098 (extrapolated from visible refractive index, refractive index dispersion).", "Measured on SiO2 (amorphous): electronic permittivity 2.13.", "Measured on SiO2 (rutile (stishovite), P42/mnm): highest zone-centre phonon 967 cm⁻¹ (Raman scattering).", "Measured on SiO2 (P42/mnm): highest zone-centre phonon 966.2 cm⁻¹ (Raman).", "Measured on SiO2 (quartz, P3121): refractive index 1.542 (single crystal, at 589.3 nm, birefringent).", "Measured on SiO2 (amorphous, fused silica): refractive index 1.484 (at 313.2 nm).", "Measured on SiO2 (quartz, P3121): refractive index 1.553 (at 589.3 nm, 293 K).", "Measured on SiO2 (quartz, P3121): size of the birefringence 0.009 (amethyst quartz).", "Measured on SiO2 (phase not stated): size of the birefringence 0.009.", "Measured on SiO2 (amorphous, fused quartz): static permittivity 3.9 (at 1 MHz).", "Measured on SiO2 (amorphous): static permittivity 3.78 (298 K).", "Measured on SiO2 (amorphous, quartz glass): static permittivity 3.8."], "structure": {"cell": {"a": 13.793, "b": 4.868, "c": 8.713, "beta": 128.86}, "sites": [["Si", "4e", 0, 0.0315, 0.25], ["Si", "8f", 0.1666, 0.2519, 0.1536], ["O", "8f", 0.0642, 0.2247, 0.1861], ["O", "8f", 0.1056, 0.161, 0.9317], ["O", "8f", 0.212, 0.4331, 0.6869]], "relaxed_in": "r²SCAN", "starting_structure": "a measured one from the Crystallography Open Database"}, "ground_state": {"method": "r²SCAN", "program": "dft", "energy_above_hull_meV_per_atom": 0, "magnetic_order": "none"}, "notes_on_the_results": {"notes": ["Of the 2.03 that the ions add to the mean permittivity, 0.33 comes from the vibration at 438 cm⁻¹ (kinetic energy 75% O and 25% Si), 0.28 from that at 413 cm⁻¹ (66% O and 34% Si) and 0.23 from that at 1073 cm⁻¹ (76% O and 24% Si). The lowest vibration that adds 0.1 or more is at 337 cm⁻¹ (94% O), and adds 0.11. The polar vibrations' mean frequency, weighted by what each adds and taken over inverse squares, is 513 cm⁻¹. That leaves out those under 295 cm⁻¹, which together add only 0.05.", "The lowest optical vibration's kinetic energy is 71% O and 29% Si, and the highest one's 80% O and 20% Si.", "The structure's symmetry forbids piezoelectricity."]}, "run_times": {"this_property": ["r²SCAN DFPT Γ-point phonons, permittivity and Born charges with their ground state (18 atoms, 45 k-points): 87 s on 16 vCPUs (AMD EPYC)."]}}